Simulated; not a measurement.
{"series": "added X (1.5 per nm², or 1/8 for each (1×1) cell of the unreconstructed face), on bare VN(100)", "what_changes": "the halogen X", "about": "These values are gathered from the members' own records, and the series may have further members that aren't given here. A pair of members is compared in the methods that have both. The methods disagree on it if two put it in opposite orders, each by more than any stated margin, and it's otherwise too close to tell if one is within that margin. Signs are counted likewise. A percentage is null where the mean size is within the margin. Agreement between methods doesn't show that they're right.", "quantities": [{"quantity": "the mean energy of 1/2 X₂(g) → X(surface), in eV", "methods_and_checks": ["r²SCAN+rVV10, on the lowest structures that a search on learned potentials and DFT's relaxations found. A mean or a change counts from the starting surface. RPBE and rev-vdW-DF2 are single points on the r²SCAN+rVV10 structures and lattice, and of those only rev-vdW-DF2 has dispersion. The cell keeps the untreated lattice, so a modified layer can be strained. Energies have no zero-point, thermal or spin–orbit terms, and none is a barrier. These values haven't been checked against measurements."], "members": [{"member": "F", "note": "The added atoms lie on the surface, and break none of its back bonds. Its own record lists a doubt.", "r²SCAN+rVV10": -3.69, "RPBE": -3.2, "rev-vdW-DF2": -3.43}, {"member": "Cl", "note": "The added atoms lie on the surface, and break none of its back bonds. Its own record lists a doubt.", "r²SCAN+rVV10": -2.22, "RPBE": -1.49, "rev-vdW-DF2": -1.7}, {"member": "Br", "note": "The added atoms lie on the surface, and break none of its back bonds. Its own record lists a doubt.", "r²SCAN+rVV10": -1.97, "RPBE": -1.04, "rev-vdW-DF2": -1.33}, {"member": "I", "note": "The added atoms lie on the surface, and break none of its back bonds. Its own record lists a doubt.", "r²SCAN+rVV10": -1.57, "RPBE": -0.76, "rev-vdW-DF2": -1.07}], "agreement": {"margin": 0.03, "all methods": {"on_each_member's_sign": {"agree": 4, "disagree": 0}, "on_each_pair's_order": {"agree": 6, "disagree": 0}}, "RPBE against r²SCAN+rVV10": {"on_each_member's_sign": {"agree": 4, "disagree": 0}, "on_each_pair's_order": {"agree": 6, "disagree": 0}, "mean_difference": 0.74, "mean_absolute_difference_as_percent_of_the_mean_size": 31.3, "mean_absolute_difference_in_changes_between_members_as_percent_of_their_mean_size": 21.2}, "rev-vdW-DF2 against r²SCAN+rVV10": {"on_each_member's_sign": {"agree": 4, "disagree": 0}, "on_each_pair's_order": {"agree": 6, "disagree": 0}, "mean_difference": 0.48, "mean_absolute_difference_as_percent_of_the_mean_size": 20.3, "mean_absolute_difference_in_changes_between_members_as_percent_of_their_mean_size": 17.5}}}, {"quantity": "the change of the work function, in eV", "methods_and_checks": ["r²SCAN+rVV10, on the lowest structures that a search on learned potentials and DFT's relaxations found. A mean or a change counts from the starting surface. RPBE and rev-vdW-DF2 are single points on the r²SCAN+rVV10 structures and lattice, and of those only rev-vdW-DF2 has dispersion. The cell keeps the untreated lattice, so a modified layer can be strained. Energies have no zero-point, thermal or spin–orbit terms, and none is a barrier. These values haven't been checked against measurements."], "members": [{"member": "F", "note": "Its own record lists a doubt.", "r²SCAN+rVV10": 0.92, "RPBE": 0.81, "rev-vdW-DF2": 0.75}, {"member": "Cl", "note": "Its own record lists a doubt.", "r²SCAN+rVV10": 1.56, "RPBE": 1.26, "rev-vdW-DF2": 1.12}, {"member": "Br", "note": "Its own record lists a doubt.", "r²SCAN+rVV10": 1.59, "RPBE": 1.31, "rev-vdW-DF2": 1.14}, {"member": "I", "note": "Its own record lists a doubt.", "r²SCAN+rVV10": 1.7, "RPBE": 1.37, "rev-vdW-DF2": 1.16}], "agreement": {"margin": 0.03, "all methods": {"on_each_member's_sign": {"agree": 4, "disagree": 0}, "on_each_pair's_order": {"agree": 4, "disagree": 0, "too_close_to_tell": 2}}, "RPBE against r²SCAN+rVV10": {"on_each_member's_sign": {"agree": 4, "disagree": 0}, "on_each_pair's_order": {"agree": 5, "disagree": 0, "too_close_to_tell": 1}, "mean_difference": -0.255, "mean_absolute_difference_as_percent_of_the_mean_size": 17.7, "mean_absolute_difference_in_changes_between_members_as_percent_of_their_mean_size": 28.7}, "rev-vdW-DF2 against r²SCAN+rVV10": {"on_each_member's_sign": {"agree": 4, "disagree": 0}, "on_each_pair's_order": {"agree": 4, "disagree": 0, "too_close_to_tell": 2}, "mean_difference": -0.4, "mean_absolute_difference_as_percent_of_the_mean_size": 27.7, "mean_absolute_difference_in_changes_between_members_as_percent_of_their_mean_size": 47.3}}}, {"quantity": "the energy to take off VX(g), in eV", "methods_and_checks": ["r²SCAN+rVV10. Each value is one local removal from the lowest structure that a search found, with ligands from within 5 Å. What stays behind was only relaxed, so a value is an upper bound, and can jump by several eV between members with the atom that was within reach and how well its hole heals. All the methods share those structures, so their agreement doesn't make such a jump a trend in etching. None has been checked against a measurement. RPBE and rev-vdW-DF2 are single points on the r²SCAN+rVV10 structures and lattice, and of those only rev-vdW-DF2 has dispersion. The cell keeps the untreated lattice, so a modified layer can be strained. Energies have no zero-point, thermal or spin–orbit terms, and none is a barrier."], "members": [{"member": "F", "note": "Bonds cut: 5 V–N. It had 1 of its 1 ligand already. Its own record lists a doubt.", "r²SCAN+rVV10": 6.21, "RPBE": 5.28, "rev-vdW-DF2": 6.58}, {"member": "Cl", "note": "Bonds cut: 5 V–N. It had 1 of its 1 ligand already. With the rest in its lowest known form it would be 6.46 eV in r²SCAN+rVV10, by a run with a doubt. Its own record lists a doubt.", "r²SCAN+rVV10": 6.71, "RPBE": 5.22, "rev-vdW-DF2": 6.59}, {"member": "Br", "note": "Bonds cut: 5 V–N. It had 1 of its 1 ligand already. With the rest in its lowest known form it would be 6.56 eV in r²SCAN+rVV10, by a run with a doubt. Its own record lists a doubt.", "r²SCAN+rVV10": 6.83, "RPBE": 5.19, "rev-vdW-DF2": 6.62}, {"member": "I", "note": "Bonds cut: 5 V–N. It had 1 of its 1 ligand already. With the rest in its lowest known form it would be 6.66 eV in r²SCAN+rVV10, by a run with a doubt. Its own record lists a doubt.", "r²SCAN+rVV10": 6.91, "RPBE": 5.32, "rev-vdW-DF2": 6.8}], "agreement": {"margin": 0.03, "all methods": {"on_each_member's_sign": {"agree": 4, "disagree": 0}, "on_each_pair's_order": {"agree": 3, "disagree": 2, "too_close_to_tell": 1}}, "RPBE against r²SCAN+rVV10": {"on_each_member's_sign": {"agree": 4, "disagree": 0}, "on_each_pair's_order": {"agree": 3, "disagree": 2, "too_close_to_tell": 1}, "mean_difference": -1.41, "mean_absolute_difference_as_percent_of_the_mean_size": 21.2, "mean_absolute_difference_in_changes_between_members_as_percent_of_their_mean_size": 100.5}, "rev-vdW-DF2 against r²SCAN+rVV10": {"on_each_member's_sign": {"agree": 4, "disagree": 0}, "on_each_pair's_order": {"agree": 4, "disagree": 0, "too_close_to_tell": 2}, "mean_difference": -0.0175, "mean_absolute_difference_as_percent_of_the_mean_size": 3.0, "mean_absolute_difference_in_changes_between_members_as_percent_of_their_mean_size": 78.8}}}]}